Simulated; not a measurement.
{"formula": "Sr4CoHfO8", "space_group": "Cmmm", "property": "phonon spectrum", "method": {"name": "harmonic phonons by finite displacements in r²SCAN+U", "program": "Our DFT code for the forces and phonopy 4.13 for the interpolation, with our own scripts for the force constants and sums", "known_error": "In our tests of r²SCAN, 11 of 136 crystals with a measured structure had an imaginary mode, and in 7 crystals whose lowest mode was at 20i to 73i cm⁻¹, VASP's lay within 9 cm⁻¹ of it."}, "notes": ["The force constants are from frozen waves at 8 distinct wavevectors, on a superlattice that is at least 11 Å across.", "Its magnetic state has less symmetry than its space group, as has any distortion that comes with it, which can split modes, and where it makes two kinds of one named point, the softer is listed.", "The LO–TO splitting is from Born charges and ε∞ found by perturbation theory in our DFT code with PBEsol+U, on the crystal as relaxed in PBEsol+U, with a U of 3.32 eV on Co, so the longitudinal modes and the highest frequency are less sure than the rest.", "The zone's boundary is listed only where a wave doubles the cell.", "The dispersion's lines are in the reciprocal axes of the conventional cell, and run from Γ up to the wave that doubles the primitive cell. A point with * is interpolated, which is least sure for the lowest branches, and can make a real mode imaginary. At ζ = 0 the longitudinal modes have their shift for that direction. The moments make some equivalent directions unlike. Each line is only one of those, and its indices don't say which.", "A negative frequency is an imaginary one.", "Wavevectors q are in the reciprocal axes of the conventional cell. After ≡ comes the shortest equivalent one.", "The values leave out spin–orbit coupling.", "The remaining notes are on the crystal's structure and ground state.", "In our tests on oxides, the gap in r²SCAN with a U missed measured ones by 0.5 eV on average, and was about as often too wide as too narrow.", "r²SCAN+U can choose the wrong magnetic order, or give one to a crystal that really has none."], "caution": "Some of these results are doubtful; see the notes after them.", "values": {"has_imaginary_modes": null, "most_imaginary_frequency_cm-1": null, "most_imaginary_at": null, "highest_frequency_cm-1": null, "optical_frequencies_at_gamma_cm-1": null, "frequencies_at_zone_boundary_cm-1": null, "dispersion_cm-1": null, "density_of_states": null, "mean_frequency_cm-1": null, "zero_point_energy_meV_per_atom": null, "vibrational_entropy_J_per_K_mol_atoms": null, "isochoric_heat_capacity_J_per_K_mol_atoms": null}, "structure": {"cell": {"a": 5.511, "b": 12.656, "c": 5.507}, "sites": [["Sr", "4i", 0, 0.3529, 0], ["Sr", "4j", 0, 0.1439, 0.5], ["Co", "2a", 0, 0, 0], ["Hf", "2c", 0.5, 0, 0.5], ["O", "4i", 0, 0.1541, 0], ["O", "4j", 0, 0.3354, 0.5], ["O", "8o", 0.2398, 0, 0.2382]], "relaxed_in": "r²SCAN+U (U = 2.3 eV on Co)", "starting_structure": "a guess, made by putting other elements into another crystal's structure, and relaxing or resizing it with learned potentials"}, "ground_state": {"method": "r²SCAN+U", "program": "our DFT code", "energy_above_hull_meV_per_atom": 5, "magnetic_order": "antiferromagnetic"}, "notes_on_the_results": {"notes": ["There are imaginary modes at 4 of the 8 wavevectors that were calculated. The lowest calculated mode is 477i cm⁻¹ at q = (1, 0, 1/2) ≡ (0, 1, 1/2). It has 93% of its kinetic energy on O. O moves furthest. So the crystal, as calculated, would distort at 0 K. But the noise in the force constants is put at 0.36 eV/Å², far above the usual. With a Hubbard U that can mean that the slightest shifts rearrange the electrons, so that the forces aren't proportional to them. The size of that frequency then means little.", "The optical frequencies at Γ are without the shift of the longitudinal modes, which takes none above the highest.", "The sums over the modes don't count as values, since they need every mode to be real. With every imaginary mode, which is 2.1% of all, taken as a real one of the same size, the sums over the zone give a mean frequency of 293 cm⁻¹, a zero-point energy of 54.6 meV per atom, and at 298 K an entropy of 23.5 and a heat capacity of 20.6 J/(K·mol of atoms).", "With a Hubbard U, so large an imaginary mode, beside unusually noisy force constants, may mean that the electrons' calculated state is itself unstable, or nearly so, to an order of charges or orbitals that its cell or symmetry leaves out. It then doesn't show that the real crystal distorts. So none of its frequencies counts as a value.", "The forces are those of its calculated antiferromagnetic order at 0 K.", "Its d or f orbitals are ordered, and how its modes split depends on which of their states the search found."]}, "run_times": {"this_property": ["Our DFT code, r²SCAN+U single point, 121 runs (spin-polarised): from 36 s (28 atoms, 64 k-points) to 5.0 min (56 atoms, 32 k-points) on 16 vCPUs (AMD EPYC), summing to 5.1 h.", "Our DFT code, PBEsol+U single point, 2 runs (28 atoms, 24 k-points, spin-polarised): 26 to 59 s each on 4 vCPUs (AMD EPYC).", "Our DFT code, PBEsol+U single point (28 atoms, 120 k-points, spin-polarised): 37 s on 16 vCPUs (AMD EPYC).", "Our DFT code, PBEsol+U search for the lowest filling of the orbitals (28 atoms, 8 k-points, spin-polarised, light settings): 3.2 min on 4 vCPUs (AMD EPYC).", "Our DFT code, PBEsol+U relaxation (28 atoms, 24 k-points, spin-polarised, 6 steps): 24 s on 16 vCPUs (AMD EPYC).", "Our DFT code, PBEsol+U single point with band energies, 2 runs (28 atoms, 120 k-points, spin-polarised): 40 s (bands at 72 k-points) and 44 s (bands at 15 k-points) on 16 vCPUs (AMD EPYC).", "Our DFT code, PBEsol+U DFPT permittivity and Born charges with their ground state (28 atoms, 60 k-points, further k-points of its own for the field's response, spin-polarised): 6.4 min on 16 vCPUs (AMD EPYC).", "phonopy, phonon spectrum and thermal properties from given force constants (14 atoms): 10 s on 4 vCPUs (Intel Xeon).", "phonopy, phonon density of states from given force constants (14 atoms): 5 s on 4 vCPUs (Intel Xeon).", "phonopy, phonon dispersion from given force constants (14 atoms): 1 s on 4 vCPUs (Intel Xeon).", "Together these used 85 vCPU-hours."]}}